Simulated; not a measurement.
{"formula": "Sc6AuAl5", "space_group": "Cmmm", "property": "relaxed structure and formation energy", "method": {"name": "r²SCAN", "program": "dft", "known_error": "On alloys and other crystals with few anions or none in our tests, it missed measured formation enthalpies by 0.05 eV per atom and volumes by 1.5% on average. Its competing phases and elements may have used any of our builds. Put on one zero, their energies agreed within 0.13 meV per atom in nine of ten, but about one magnetic run in fifty ended in another state."}, "notes": ["A learned potential took the relaxation's first steps, and DFT finished it. No distortion of lower symmetry was looked for, except any that an order of spins or orbitals brings, so the crystal may be unstable against one.", "The values with spin–orbit coupling rest on a further run, with no atom moved. All the others leave it out.", "The hull is built from a list of measured and predicted phases of these elements, in the same method. Most of those were relaxed by a learned potential and then loosely by DFT, which in a few left the potential's cell as it was.", "In our tests the cohesive energies of 22 transition metals missed by 0.4 eV per atom on average, and a compound carries its elements' errors in proportion.", "The states at the Fermi level are averaged over about 0.1 eV.", "A label such as Sc1 counts that element's sites, in the structure's order.", "The formation energy is relative to hcp Sc (ferromagnetic in r²SCAN, unlike the real metal; the moments lower that metal by about 40 meV per Sc atom), fcc Au and fcc Al.", "Our list of phases has no other structure of this formula, so none was compared."], "structure": {"cell": {"a": 4.704, "b": 14.138, "c": 6.994}, "sites": [["Sc", "4k", 0, 0, 0.2486], ["Sc", "8n", 0, 0.3349, 0.2503], ["Au", "2b", 0.5, 0, 0], ["Al", "2c", 0.5, 0, 0.5], ["Al", "4i", 0, 0.1693, 0], ["Al", "4j", 0, 0.1681, 0.5]], "relaxed_in": "r²SCAN", "before_relaxation": {"source": "a calculated one from the Alexandria database", "space_group": "Cmmm", "cell": {"a": 4.69, "b": 14.073, "c": 7.095}, "sites": [["Sc", "4k", 0, 0, 0.2497], ["Sc", "8n", 0, 0.334, 0.2506], ["Au", "2b", 0.5, 0, 0], ["Al", "2c", 0.5, 0, 0.5], ["Al", "4i", 0, 0.1684, 0], ["Al", "4j", 0, 0.1673, 0.5]]}}, "values": {"formation_energy_eV_per_atom": -0.511, "energy_above_hull_meV_per_atom": 41, "cohesive_energy_eV_per_atom": 4.31, "band_gap_eV": 0.0, "states_at_fermi_level_per_eV_per_atom": 0.52, "unenhanced_sommerfeld_coefficient_mJ_per_K2_per_mol_of_atoms": 1.22, "density_g_per_cm3": 4.3, "volume_Å3_per_atom": 19.38, "magnetic_order": "none", "formation_energy_with_spin_orbit_eV_per_atom": -0.516, "band_gap_with_spin_orbit_eV": 0.0, "states_at_fermi_level_with_spin_orbit_per_eV_per_atom": 0.51, "dimensions_of_bonding": 3, "is_polar": false, "nearest_neighbours_Å": {"Sc–Al": 2.91, "Sc–Au": 2.92}, "neighbours": {"Sc1": "2 Au at 2.92 Å, 6 Al (2 at 2.94 and 4 at 2.96 Å) and 6 Sc (4 at 3.31, 1 at 3.48 and 1 at 3.52 Å)", "Sc2": "7 Al (1 at 2.91, 1 at 2.92 and 5 at 2.93 Å), 1 Au at 2.92 Å and 6 Sc at 3.31 to 3.50 Å", "Au": "8 Sc at 2.92 Å and 4 Al at 3.36 Å", "Al1": "8 Sc (4 at 2.91 and 4 at 2.94 Å)", "Al2": "8 Sc (2 at 2.92, 4 at 2.93 and 2 at 2.96 Å), 2 Al at 3.28 Å and 2 Au at 3.36 Å", "Al3": "8 Sc (6 at 2.93 and 2 at 2.96 Å) and 4 Al (2 at 3.30 and 2 at 3.34 Å)"}, "lowest_mixture_of_other_formulas": [{"formula": "ScAl", "space_group": "Pbam", "share_of_atoms": 0.75, "formation_energy_eV_per_atom": -0.479, "structure_is_from": "OQMD"}, {"formula": "Sc2Au", "space_group": "Pnma", "share_of_atoms": 0.125, "formation_energy_eV_per_atom": -0.715, "structure_is_from": "the Materials Project"}, {"formula": "ScAuAl", "space_group": "P-62c", "share_of_atoms": 0.125, "formation_energy_eV_per_atom": -0.824, "structure_is_from": "the Materials Project"}], "energy_above_that_mixture_meV_per_atom": 41}, "notes_on_the_results": {"notes": ["No lower state came from starting with parallel or opposed spins."]}, "run_times": {"relaxation_and_ground_state": ["The learned potential PET-MAD, first guess at the structure, which DFT may not use (12 atoms): 16 s on 4 vCPUs (AMD EPYC).", "r²SCAN single point, 9 runs (12 atoms): from 8 s (144 k-points, light settings) to 45 s (144 k-points, spin-polarised, light settings) on 4 vCPUs (AMD EPYC), summing to 3.1 min.", "r²SCAN single point, 3 runs: from 9 s (12 atoms, 384 k-points) to 18 s (24 atoms, 80 k-points, spin-polarised, light settings) on 16 vCPUs (AMD EPYC), summing to 45 s.", "r²SCAN relaxation (12 atoms, 160 k-points, 6 steps): 13 s on 16 vCPUs (AMD EPYC).", "r²SCAN single point with band energies (12 atoms, 192 k-points, bands at 190 k-points): 10 s on 16 vCPUs (AMD EPYC).", "r²SCAN single point with density of states (12 atoms, 72 k-points, 576-point k-mesh for the density of states): 11 s on 16 vCPUs (AMD EPYC).", "r²SCAN+SOC single point with density of states (12 atoms, 72 k-points, 576-point k-mesh for the density of states): 25 s on 16 vCPUs (AMD EPYC).", "Together these used 41 vCPU-minutes."]}}